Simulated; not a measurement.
{"material": "amorphous SiO₂/largely crystalline HfO₂ with an oxide layer of 75% Dy and 25% Ce", "family": "dipole layers between amorphous silica and largely crystalline hafnia", "design": {"dopant": "Ce", "codopant": "Dy", "share": 75}, "added_cations_1e14_per_cm2": {"Ce": 1.81, "Dy": 5.44}, "method": "Learned potentials made this structure. NEP89 quenched the two films, and PET-MAD relaxed them, and then, with every mass set to 25 u, melted the middle of the stack at 5000 K, held it at 3200 K for 4.5 ps, cooled it to 1400 K in 9 ps and then to 100 K, and relaxed it. r²SCAN in our DFT code at 500 eV (PAW, Γ point, dipole correction) then relaxed it for up to 12 steps, towards 0.12 eV/Å. Atoms tagged 0 stayed where the potentials put them, and those tagged 2 moved as one body. The undoped stacks' and crystalline oxides' values were calculated beforehand in our DFT code, with the same PAW files. A threshold shift is the vacuum step of a blank, which is the same stack with a layer of HfO₂, less this stack's. The learned potential is poor for open 4f shells, so it melted Y in place of Dy, and only the DFT relaxation tells the two apart. There Dy is trivalent, with its 4f electrons held in the core, so their levels are left out of the gap.", "check_against_measurements": "This method missed its check: for six elements, differences between mean shifts were 0.32 V off, where 0.25 was allowed and predicting no change gives 0.44. That supports a large change's direction, and not its size. The other quantities are unchecked. No measured shift was compared for Ce. Measured with Dy alone, in other stacks: about −0.25 V from a 1 nm cap, of which an unknown share reached the interface (Van Elshocht et al., Journal of Vacuum Science and Technology B 27, 209, 2009).", "limits": "There is no silicon channel, gate metal or fixed charge, and the layer was put at the interface by hand. The potentials have no explicit long-range electrostatics. PET-MAD's energies favour large dipoles more than r²SCAN's do, so it probably exaggerates differences between layers. The slab's free faces can set its gap. The melt's height is fixed by an assumed volume for each oxide, which the added thickness mostly repeats.", "note": "This is one small glass. Its step scatters from glass to glass by 0.6 to 1.2 V, depending on the layer, so only the mean of many is a prediction. A state's shares are as our DFT code divides it among the atoms, and another division would give other shares.", "caution": "Some of these results are doubtful; see the notes after them.", "zero_of_the_shifts": "The blank only adds HfO₂ to HfO₂, which should shift nothing, yet its vacuum step lies 0.26 ± 0.05 V from that of the stack with no layer, for an unknown cause. So the zero of these shifts is unsure by about that much, and those from the blank were mostly more negative than the measured ones.", "threshold_shift_of_all_cells_V": {"mean": -0.515, "standard_error": 0.065, "cells": 123, "mean_from_the_stack_with_no_layer": -0.246}, "r2SCAN": {"vacuum_step_hafnia_less_silica_eV": -0.977, "slab_gap_eV": 1.103, "highest_filled_state_shares": {"Si": 0.0, "O": 0.95, "Hf": 0.04, "Dy": 0.0, "Ce": 0.0}, "lowest_empty_state_shares": {"Si": 0.0, "O": 0.04, "Hf": 0.0, "Dy": 0.0, "Ce": 0.96}, "threshold_shift_V": -1.105, "largest_force_left_eV_per_angstrom": 0.241, "dopants": {"Ce": {"effective_coordination_number": 5.39, "oxygen_bond_angstrom": 2.275, "share_of_its_oxygens_on_Si": 0.33, "share_of_its_oxygens_on_Hf": 0.5}, "Dy": {"effective_coordination_number": 4.85, "oxygen_bond_angstrom": 2.253, "share_of_its_oxygens_on_Si": 0.69, "share_of_its_oxygens_on_Hf": 0.27}}, "Si_O_Si_bridges": 40, "oxygens_on_one_Si": 16, "O_O_bonds": 0}, "structure_from_the_learned_potentials": {"cell_angstrom": [10.5, 10.5, 29.0], "elements": "Si Si Si O O Si O Si O O O O O Si O Si O Si O O O Si O O Si O O O O O Si Si Si O Si Si O Si O O O O Si O Si O O O O O Si Si O O O Si Si O O O Si O O Si O O O O O O O O Hf O O O Hf O O O O O O O O O O O Hf Hf O O O O Hf O Hf Hf Hf Hf Hf O O O O Hf O Hf O Hf Hf O O O O Hf O O Hf O Hf Hf Hf O O Hf Hf O Hf Hf O O O O Hf O O O O O O O O O O O O O Dy O O O Ce Dy O Dy O O Dy O O Ce Dy Dy O", "tags": "100000100111101010100010000011111100110000011010001111111110111101101000122212212212222111111221112121211212122211211122211221112212212111221221111111111111111111111", "positions_angstrom": [[5.517, 3.471, 14.049], [4.351, 6.326, 8.658], [2.448, 8.462, 7.81], [2.838, 4.144, 5.97], [7.627, 9.33, 5.112], [5.653, 1.527, 7.559], [4.989, 0.931, 8.903], [7.677, 0.293, 5.806], [6.146, 0.677, 6.24], [0.222, 5.213, 12.589], [9.772, 2.685, 11.548], [3.891, 6.322, 10.196], [5.947, 4.908, 14.726], [7.079, 5.138, 5.912], [1.915, 2.31, 15.311], [1.261, 4.443, 6.219], [2.078, 4.434, 10.368], [0.442, 7.311, 6.16], [5.016, 9.338, 10.381], [1.574, 8.473, 6.426], [0.241, 3.421, 5.418], [9.214, 2.897, 5.735], [1.434, 3.066, 12.875], [8.537, 1.519, 5.076], [8.112, 7.9, 5.742], [5.745, 7.101, 8.5], [7.882, 7.853, 7.363], [10.353, 6.924, 7.611], [9.902, 4.66, 9.757], [0.876, 2.387, 9.502], [0.22, 7.486, 9.212], [10.354, 1.599, 10.45], [3.121, 2.63, 16.423], [1.162, 6.706, 10.405], [7.291, 6.694, 8.352], [4.309, 4.074, 6.648], [6.553, 8.039, 11.933], [10.426, 3.666, 12.758], [3.362, 9.729, 8.158], [4.557, 2.524, 6.96], [8.149, 4.062, 5.35], [8.451, 0.153, 7.224], [8.473, 1.536, 8.092], [9.512, 7.867, 10.165], [4.04, 10.299, 9.526], [7.405, 5.312, 7.504], [1.299, 8.656, 8.932], [3.285, 7.091, 7.724], [7.002, 2.208, 8.162], [9.685, 7.836, 5.308], [5.778, 9.466, 11.821], [8.369, 4.726, 10.3], [7.685, 6.129, 9.79], [5.914, 3.803, 12.485], [3.943, 2.945, 13.946], [2.488, 2.294, 13.744], [1.942, 10.402, 11.881], [9.08, 1.138, 9.566], [0.482, 0.434, 11.36], [4.376, 4.826, 8.083], [2.496, 5.91, 10.977], [3.763, 4.082, 16.419], [4.996, 2.825, 18.455], [0.857, 4.011, 9.373], [0.984, 4.418, 7.839], [2.919, 0.231, 10.619], [6.694, 0.278, 12.035], [9.368, 2.627, 7.332], [2.551, 0.787, 13.174], [7.318, 6.586, 5.178], [1.026, 5.926, 5.582], [5.529, 4.662, 5.722], [1.344, 9.755, 19.761], [3.76, 6.316, 22.102], [6.247, 1.069, 23.861], [3.76, 9.815, 22.104], [6.466, 2.801, 19.827], [6.289, 6.316, 21.904], [1.042, 6.312, 21.925], [5.083, 4.673, 20.217], [6.246, 4.567, 23.858], [3.448, 1.062, 23.922], [9.442, 7.582, 16.483], [8.687, 8.063, 23.924], [1.002, 4.562, 23.881], [6.247, 8.072, 23.854], [9.016, 2.809, 22.11], [7.911, 9.85, 18.189], [6.476, 9.737, 19.782], [0.782, 6.634, 16.51], [2.417, 8.017, 19.742], [10.368, 4.437, 20.242], [4.073, 1.306, 16.346], [6.289, 9.822, 21.9], [2.299, 6.313, 23.505], [7.621, 0.993, 20.165], [1.351, 6.315, 19.82], [8.974, 4.527, 18.651], [10.134, 1.06, 22.405], [9.024, 1.002, 18.764], [7.54, 9.814, 23.489], [2.606, 9.959, 18.078], [1.044, 9.814, 21.924], [10.41, 6.232, 18.407], [0.836, 5.05, 15.478], [2.298, 2.811, 23.504], [7.818, 6.367, 18.23], [10.131, 4.56, 22.407], [5.179, 8.066, 20.216], [7.54, 6.313, 23.492], [2.298, 9.813, 23.505], [9.016, 9.811, 22.108], [10.414, 8.044, 20.236], [5.128, 1.006, 20.266], [6.291, 2.812, 21.902], [1.221, 2.776, 19.741], [10.351, 2.751, 18.141], [7.556, 4.584, 20.041], [7.539, 2.81, 23.491], [3.447, 8.063, 23.921], [4.878, 4.565, 22.385], [3.925, 4.653, 18.395], [6.397, 6.396, 19.779], [1.044, 2.807, 21.922], [3.762, 2.814, 22.106], [9.118, 8.141, 18.539], [3.917, 0.99, 18.608], [2.417, 6.201, 17.885], [4.877, 8.067, 22.383], [4.879, 1.065, 22.385], [2.405, 4.491, 19.798], [1.003, 8.064, 23.882], [8.686, 4.56, 23.922], [7.886, 2.695, 18.344], [10.132, 8.063, 22.407], [5.144, 6.251, 18.077], [10.369, 1.136, 20.272], [10.39, 9.851, 18.371], [1.003, 1.064, 23.882], [8.689, 1.059, 23.923], [8.009, 6.794, 13.869], [9.017, 6.312, 22.112], [3.446, 4.564, 23.92], [2.406, 1.079, 20.026], [7.687, 8.078, 20.014], [2.09, 7.878, 15.736], [4.693, 9.49, 13.077], [2.458, 2.522, 17.924], [9.775, 7.013, 12.163], [7.519, 3.408, 10.298], [2.938, 6.231, 12.495], [8.79, 4.583, 16.594], [3.764, 8.183, 17.62], [7.619, 6.203, 15.975], [1.733, 8.931, 12.477], [10.31, 3.306, 15.854], [5.206, 9.936, 18.178], [9.393, 3.138, 13.897], [7.494, 2.281, 12.147], [4.697, 8.647, 15.631], [8.365, 5.233, 11.871], [6.47, 6.058, 12.627], [5.25, 0.131, 14.916], [3.15, 7.963, 13.836], [6.346, 2.107, 14.385]]}, "structure_after_r2SCAN": {"cell_angstrom": [10.5, 10.5, 29.0], "elements": "Si Si Si O O Si O Si O O O O O Si O Si O Si O O O Si O O Si O O O O O Si Si Si O Si Si O Si O O O O Si O Si O O O O O Si Si O O O Si Si O O O Si O O Si O O O O O O O O Hf O O O Hf O O O O O O O O O O O Hf Hf O O O O Hf O Hf Hf Hf Hf Hf O O O O Hf O Hf O Hf Hf O O O O Hf O O Hf O Hf Hf Hf O O Hf Hf O Hf Hf O O O O Hf O O O O O O O O O O O O O Dy O O O Ce Dy O Dy O O Dy O O Ce Dy Dy O", "tags": "100000100111101010100010000011111100110000011010001111111110111101101000122212212212222111111221112121211212122211211122211221112212212111221221111111111111111111111", "positions_angstrom": [[5.068, 3.536, 13.974], [4.351, 6.326, 8.658], [2.448, 8.462, 7.81], [2.838, 4.144, 5.97], [7.627, 9.33, 5.112], [5.653, 1.527, 7.559], [5.003, 0.923, 8.909], [7.677, 0.293, 5.806], [6.146, 0.677, 6.24], [-0.228, 5.272, 12.572], [9.445, 2.666, 11.535], [3.836, 6.295, 10.188], [5.486, 4.957, 14.676], [7.079, 5.138, 5.912], [1.534, 2.19, 15.193], [1.261, 4.443, 6.219], [1.96, 4.385, 10.361], [0.442, 7.311, 6.16], [5.022, 9.282, 10.336], [1.574, 8.473, 6.426], [0.241, 3.421, 5.418], [9.214, 2.897, 5.735], [1.01, 3.017, 12.819], [8.537, 1.519, 5.076], [8.112, 7.9, 5.742], [5.745, 7.101, 8.5], [7.882, 7.853, 7.363], [10.353, 6.924, 7.611], [9.718, 4.55, 9.768], [0.729, 2.385, 9.54], [0.202, 7.534, 9.176], [10.202, 1.623, 10.502], [2.694, 2.445, 16.375], [1.089, 6.643, 10.274], [7.291, 6.694, 8.352], [4.309, 4.074, 6.648], [6.868, 8.034, 11.689], [10.029, 3.711, 12.753], [3.362, 9.729, 8.158], [4.557, 2.524, 6.96], [8.149, 4.062, 5.35], [8.451, 0.153, 7.224], [8.473, 1.536, 8.092], [9.477, 8.01, 10.049], [4.053, 10.286, 9.516], [7.405, 5.312, 7.504], [1.314, 8.678, 8.935], [3.285, 7.091, 7.724], [7.002, 2.208, 8.162], [9.685, 7.836, 5.308], [5.792, 9.251, 11.784], [8.151, 4.611, 10.293], [7.768, 6.148, 9.781], [5.55, 3.869, 12.432], [3.474, 3.24, 13.847], [2.155, 2.376, 13.678], [1.923, 10.469, 11.836], [9.003, 1.081, 9.569], [0.453, 0.528, 11.415], [4.376, 4.826, 8.083], [2.388, 5.866, 10.904], [3.315, 3.91, 16.4], [4.444, 2.613, 18.426], [0.721, 3.999, 9.363], [0.984, 4.418, 7.839], [2.932, 0.244, 10.599], [6.316, 0.205, 12.294], [9.368, 2.627, 7.332], [2.604, 0.892, 13.112], [7.318, 6.586, 5.178], [1.026, 5.926, 5.582], [5.529, 4.662, 5.722], [0.806, 9.555, 19.703], [3.226, 6.078, 22.048], [5.713, 0.832, 23.807], [3.226, 9.578, 22.049], [5.932, 2.574, 19.773], [5.756, 6.078, 21.85], [0.509, 6.074, 21.871], [4.553, 4.461, 20.156], [5.712, 4.329, 23.804], [2.914, 0.824, 23.868], [8.978, 7.334, 16.43], [8.153, 7.826, 23.87], [0.468, 4.325, 23.827], [5.713, 7.834, 23.8], [8.483, 2.571, 22.055], [7.377, 9.608, 18.15], [5.938, 9.501, 19.74], [0.31, 6.345, 16.475], [1.876, 7.816, 19.648], [9.835, 4.202, 20.193], [3.661, 1.148, 16.219], [5.755, 9.585, 21.846], [1.765, 6.075, 23.45], [7.093, 0.765, 20.122], [0.825, 6.101, 19.776], [8.458, 4.287, 18.613], [9.6, 0.823, 22.35], [8.477, 0.771, 18.726], [7.006, 9.576, 23.435], [2.055, 9.767, 17.994], [0.51, 9.576, 21.869], [9.897, 5.989, 18.363], [0.389, 4.742, 15.476], [1.765, 2.574, 23.45], [7.307, 6.126, 18.173], [9.598, 4.323, 22.353], [4.658, 7.835, 20.184], [7.006, 6.076, 23.437], [1.765, 9.575, 23.451], [8.482, 9.574, 22.053], [9.888, 7.812, 20.176], [4.599, 0.774, 20.201], [5.758, 2.574, 21.847], [0.703, 2.547, 19.697], [9.825, 2.519, 18.109], [7.028, 4.355, 19.986], [7.006, 2.572, 23.436], [2.913, 7.825, 23.866], [4.344, 4.328, 22.331], [3.406, 4.482, 18.36], [5.87, 6.175, 19.728], [0.51, 2.569, 21.868], [3.228, 2.576, 22.051], [8.604, 7.908, 18.496], [3.403, 0.77, 18.533], [1.901, 5.985, 17.849], [4.343, 7.829, 22.329], [4.346, 0.828, 22.33], [1.867, 4.259, 19.736], [0.469, 7.827, 23.827], [8.152, 4.322, 23.868], [7.347, 2.468, 18.293], [9.599, 7.826, 22.352], [4.609, 6.091, 18.033], [9.85, 0.889, 20.214], [9.859, 9.62, 18.309], [0.47, 0.827, 23.827], [8.156, 0.822, 23.869], [7.45, 6.711, 13.855], [8.483, 6.075, 22.058], [2.912, 4.327, 23.865], [1.894, 0.867, 19.958], [7.169, 7.839, 19.956], [1.619, 7.579, 15.681], [4.728, 8.791, 12.962], [1.93, 2.284, 17.813], [9.062, 7.001, 11.909], [7.22, 3.349, 10.266], [2.807, 6.109, 12.436], [8.344, 4.333, 16.538], [3.223, 8.027, 17.517], [7.201, 5.979, 15.955], [1.744, 9.031, 12.478], [9.854, 3.007, 15.845], [4.646, 9.681, 18.16], [8.955, 3.118, 13.838], [7.149, 2.327, 12.192], [4.054, 8.74, 15.498], [7.893, 5.111, 11.861], [5.972, 6.101, 12.615], [4.683, 0.089, 14.499], [2.782, 7.781, 13.844], [5.829, 2.141, 14.286]]}, "notes_on_the_results": {"known_limit": "Where our DFT code holds a lanthanide's 4f shell in the core, it uses pslibrary's PAW files with an added f projector. That projector was set by agreement with VASP, so a repeat in VASP isn't wholly independent. "}, "run_times": ["melt and quench of 2 cells with the learned potential PET-MAD, 64 runs (165 atoms): 2,135 to 6,013 s each on 4 vCPUs (AMD EPYC, Intel Xeon).", "r²SCAN relaxation in our DFT code, 128 runs (165 atoms): 300 to 4,334 s each on 16 vCPUs (AMD EPYC, Intel Xeon).", "HSE06 single point in our DFT code, 4 runs (165 atoms): 596 to 1,143 s each on 16 vCPUs (AMD EPYC, Intel Xeon)."]}